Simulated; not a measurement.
{"formula": "BeSnAs2", "space_group": "I-42d", "property": "surface energy and band edges", "of": {"face": "(1 0 1)", "terminations": ["Sn, with As at 0.89 Å beneath it as cut", "As, with Sn at 0.63 Å beneath it as cut"]}, "method": {"name": "r²SCAN on a slab, with HSE06 for the band edges that are marked so", "program": "dft", "known_error": "In our tests on ten faces, ionisation energies were on average 0.4 eV off in HSE06 and 0.8 in r²SCAN, and up to 1.1 and 1.7 too low (MgO), and seven faces' affinities 0.3 and 0.4 eV off on average, and up to 0.9 and 1.2; the surface energy is untested."}, "notes": ["The band edges given are the crystal's own.", "The surface stress is rough: in our test on one face of a metal, it went from 0.8 to 1.9 N/m with the mesh and the thickness.", "The cut breaks 8.5 Sn–As (2.62 Å) and 2.8 Be–As (2.28 Å) bonds per nm², for the two new faces together.", "The slab's two sides differ, so its energy and stress are their means, and any pair of numbers is in the order of the terminations.", "The slab is bare and stoichiometric. A learned potential (PET-OMat) chose its cut and starting positions, from which r²SCAN relaxed it, with its middle held. A reconstruction may have been missed.", "The remaining notes are on the crystal's structure and ground state.", "With spin–orbit coupling a gap in r²SCAN is usually too narrow, so it needn't be nearer the real one than the gap without."], "caution": "Some of these results are doubtful; see the notes after them.", "values": {"mean_surface_energy_J_per_m2": 1.15, "ionisation_energy_eV": [4.98, 4.75], "electron_affinity_eV": [3.99, 3.76], "ionisation_energy_hse06_eV": [5.19, 4.8], "electron_affinity_hse06_eV": [3.86, 3.47], "work_function_eV": [4.88, 4.65], "mean_tensile_surface_stress_averaged_over_directions_N_per_m": 1.5, "outer_atoms_move_out_from_slab_middle_A": [{"Sn": -0.33}, {"As": -0.26}]}, "structure": {"cell": {"a": 5.613, "c": 11.295}, "sites": [["Be", "4a", 0, 0, 0], ["Sn", "4b", 0, 0, 0.5], ["As", "8d", 0.1974, 0.25, 0.125]], "relaxed_in": "r²SCAN", "starting_structure": "a calculated one from the Materials Project", "slab": {"atoms": 32, "thickness_A": 20.1, "surface_cell": {"a": 5.61, "b": 6.9, "gamma": 114.0}}}, "ground_state": {"method": "r²SCAN", "program": "dft", "energy_above_hull_meV_per_atom": 0, "magnetic_order": "none"}, "notes_on_the_results": {"notes": ["Relaxing forms new As–As bonds of 2.53 Å.", "It moves As atoms by up to 1.3 Å, so the values are of a face that has rearranged, and may no longer end as it was cut.", "The slab has no gap, because its faces have states of their own or charge passes between them. Moments or a larger reconstruction could open a gap and lower the energy.", "HSE06 was run on a mesh that is coarse for a slab with no gap, so its band edges are less sure.", "The values leave out spin–orbit coupling, which takes the crystal's gap from 0.99 to 0.88 eV, and can move both band edges.", "Another cut of this face gives 0.98 J/m², as the mean of its two sides.", "Another cut of this face gives 1.03 J/m².", "The remaining notes are on the crystal's structure and ground state.", "At its size, the gap in r²SCAN is typically 20 to 40% too narrow, by our tests, and can be under half the real one."]}, "run_times": {"this_property": ["The learned potential PET-OMat, first guess at the structure, which DFT may not use (8 atoms): 7 s on 4 vCPUs (Intel Xeon).", "The learned potential PET-OMat, screening and relaxations of candidate slabs, 4 runs (at most 128 atoms): from 51 s (1 face) to 4.2 min (13 faces) on 16 vCPUs, summing to 7.2 min.", "r²SCAN relaxation in a fixed cell, 12 runs (cell with vacuum): from 18 s (24 atoms, 9 k-points, 5 steps) to 3.9 min (64 atoms, 24 k-points, 5 steps) on 16 vCPUs (AMD EPYC), summing to 15 min.", "r²SCAN single point, 25 runs: from 7 s (16 atoms, 90 k-points) to 4.0 min (48 atoms, 48 k-points, cell with vacuum) on 16 vCPUs, summing to 27 min.", "r²SCAN single point, 9 runs: from 8 s (8 atoms, 60 k-points) to 2.1 min (8 atoms, 1,040 k-points) on 4 vCPUs (AMD EPYC), summing to 5.8 min.", "r²SCAN single point with band energies, 3 runs (cell with vacuum): from 63 s (40 atoms, 25 k-points, bands at 20 k-points) to 2.5 min (64 atoms, 15 k-points, bands at 18 k-points) on 16 vCPUs (AMD EPYC), summing to 5.9 min.", "r²SCAN single point with band energies (8 atoms, 75 k-points, bands at 1 k-point): 5 s on 4 vCPUs (AMD EPYC).", "HSE06 single point with band energies, 2 runs (8 atoms, 75 k-points, bands at 1 k-point): 15 to 20 s each on 16 vCPUs (AMD EPYC).", "HSE06 single point, 4 runs (cell with vacuum): from 6.3 min (24 atoms, 9 k-points) to 38 min (48 atoms, 6 k-points) on 16 vCPUs (AMD EPYC), summing to 84 min.", "HSE06 single point, unfinished (48 atoms, 6 k-points, cell with vacuum): 5.0 h on 16 vCPUs (AMD EPYC).", "Together these used 118 vCPU-hours.", "These runs were for 7 cuts of its faces together."]}}